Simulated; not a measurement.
{"formula": "AuSi", "space_group": "C2/m", "property": "Bader charges", "method": {"name": "r²SCAN, with Bader's analysis of the density", "program": "our DFT code", "known_error": "In our tests on over 100 crystals, our DFT code's and VASP's mean charges of an element differed by 0.01 e in the median, and by about 0.3 e at most, in perchlorates, where our DFT code's match a calculation with all the electrons."}, "notes": ["A Bader charge is not an oxidation state: in a salt it's usually smaller, and in an alloy it also counts how the atoms share the space.", "Our own script averages the atoms' charges, and gives any maximum of the density on a bond between two like atoms of a non-metal or metalloid to those atoms.", "Electrons between the atoms, as in an electride, count as an atom's unless the density has a maximum there.", "The values leave out spin–orbit coupling."], "structure": {"cell": {"a": 7.151, "b": 4.702, "c": 4.847, "beta": 112.48}, "sites": [["Au", "4i", 0.2356, 0, 0.3294], ["Si", "4i", 0.3202, 0, 0.885]], "relaxed_in": "r²SCAN", "starting_structure": "a calculated one from the Alexandria database"}, "values": {"mean_charges_e": {"Au": -0.71, "Si": 0.71}, "mean_basin_volumes_Å3": {"Au": 23.7, "Si": 14.0}}, "ground_state": {"method": "r²SCAN", "program": "our DFT code", "energy_above_hull_meV_per_atom": 0, "magnetic_order": "none"}, "run_times": {"this_property": ["Our DFT code, r²SCAN single point with Bader charges (4 atoms, 2,800 k-points): 12 s on 16 vCPUs (AMD EPYC)."]}}